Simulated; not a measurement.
{"formula": "KAgTcBr6", "space_group": "P-31c", "property": "refractive index and optical absorption", "method": {"name": "r²SCAN+rVV10 by independent particles, moved to HSE06's gap, without excitons, local fields, phonons or spin–orbit coupling", "program": "dft", "known_error": "We have no test on magnets, and in our tests on 54 other crystals with direct gaps over 1.2 eV, it missed the refractive index measured below the gap by 3% on average."}, "notes": ["In a magnet one shift for all transitions is crude, and those within an ion's own shell, which colour many such crystals, are missing.", "The onsets share the error of HSE06's gap. In our one test on a magnet of a 4d or 5d metal HSE06's gap was about 2 eV wider than the measured one, and in 44 magnetic insulators of 3d metals it missed by 0.7 eV on average.", "The remaining notes are on the crystal's structure and ground state.", "Without a U, the gap in r²SCAN+rVV10 of a compound with moments on an open d shell can be several times too narrow.", "r²SCAN+rVV10 can choose the wrong magnetic order, or give one to a crystal that really has none."], "caution": "Some of these results are doubtful; see the notes after them.", "structure": {"cell": {"a": 7.091, "c": 13.104}, "sites": [["K", "2b", 0, 0, 0], ["Ag", "2c", "1/3", "2/3", 0.25], ["Tc", "2d", "2/3", "1/3", 0.25], ["Br", "12i", 0.0346, 0.3888, 0.6378]], "relaxed_in": "r²SCAN+rVV10", "starting_structure": "a calculated one from the Alexandria database"}, "values": {"refractive_index_at_long_wavelengths": 2.08, "electronic_permittivity": 4.33, "refractive_index_at_589_nm": 2.38, "refractive_index_at_589_nm_by_polarisation": {"across c": 2.47, "along c": 2.2}, "birefringence_at_long_wavelengths": 0.081, "birefringence_at_589_nm": 0.282, "abbe_number": null, "onset_of_direct_absorption_at_1_per_μm_eV": 2.23, "onset_above_band_gap_eV": 0.01, "onset_of_direct_absorption_at_10_per_μm_eV": 2.33, "direct_absorption_at_589_nm_per_μm": 0, "efficiency_of_an_ideal_solar_cell_0.5_μm_thick_by_direct_absorption_percent": 14.5}, "ground_state": {"method": "r²SCAN+rVV10", "program": "dft", "energy_above_hull_meV_per_atom": 56, "magnetic_order": "antiferromagnetic"}, "notes_on_the_results": {"notes": ["Every transition is moved up by 0.94 eV, which makes the least direct gap 2.21 eV, as in HSE06. That is also its band gap.", "The transition across r²SCAN+rVV10's least direct gap is forbidden or nearly so: its Kane energy 2|p|²/m is under 0.01 eV. The first transition at that point whose mean Kane energy is 1 eV or more lies 2.40 eV higher.", "The polarisations' onsets lie close together: their spread, from where one reaches 1 per μm to where all do, is 0.04 eV.", "Up to 9 eV, the mean ε₂, smoothed by 0.1 eV, has 7 peaks, of which the lowest in energy and the most prominent are 2.8 at 2.4 eV, 3.2 at 3.9 eV, 3.7 at 5.4 eV and 4.0 at 6.3 eV.", "The mean index doesn't rise from 656 nm to 486, where it is 2.26 and 1.76, so it has no Abbe number.", "Sunlight (AM1.5G) offers 10.4 mA/cm² above the band gap of 2.21 eV, of which a film 500 nm thick on a mirror, with no reflection at its front, absorbs 8.2. With only the radiative loss of a perfect absorber with that gap, a film's efficiency would be 14.5%.", "The order of its spins splits polarisations that the given structure makes alike, so the spread of the onsets is unsure, and the birefringence may owe something to that order."]}, "run_times": {"this_property": ["HSE06 single point with band energies (36 atoms, 4 k-points, bands at 9 k-points, spin-polarised): 2.0 min on 32 vCPUs (AMD EPYC).", "r²SCAN+rVV10 single point with independent-particle optics (36 atoms, 54 k-points, 387 bands, k·p interpolation between the k-points, spin-polarised): 2.7 min on 16 vCPUs (AMD EPYC).", "r²SCAN+rVV10 single point with independent-particle optics (36 atoms, 54 k-points, 1 k-point for the optics, 78 empty bands, spin-polarised): 56 s on 16 vCPUs (AMD EPYC).", "Together these used 2.0 vCPU-hours."]}}